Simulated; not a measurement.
{"material": "amorphous SiO₂/largely crystalline HfO₂ with an oxide layer of 75% Sr and 25% Nb", "family": "dipole layers between amorphous silica and largely crystalline hafnia", "design": {"dopant": "Nb", "codopant": "Sr", "share": 75}, "added_cations_1e14_per_cm2": {"Nb": 1.81, "Sr": 5.44}, "method": "Learned potentials made this structure. NEP89 quenched the two films, and PET-MAD relaxed them, and then, with every mass set to 25 u, melted the middle of the stack at 5000 K, held it at 3200 K for 4.5 ps, cooled it to 1400 K in 9 ps and then to 100 K, and relaxed it. r²SCAN at 500 eV (PAW, Γ point, dipole correction) then relaxed it for up to 12 steps, towards 0.12 eV/Å. Atoms tagged 0 stayed where the potentials put them, and those tagged 2 moved as one body. The undoped stacks' and crystalline oxides' values were calculated beforehand in the DFT code, with the same PAW files. A threshold shift is the vacuum step of a blank, which is the same stack with a layer of HfO₂, less this stack's.", "check_against_measurements": "This method missed its check: for six elements, differences between mean shifts were 0.32 V off, where 0.25 was allowed and predicting no change gives 0.44. That supports a large change's direction, and not its size. The other quantities are unchecked. No measured shift was compared for Nb. Measured with Sr alone, in other stacks: the most negative of five caps of unknown dose (Kirsch et al., Applied Physics Letters, 2008), whose shifts were 0.25 to 0.6 V in size (Sivasubramani et al., VLSI Symposium 2007).", "limits": "There is no silicon channel, gate metal or fixed charge, and the layer was put at the interface by hand. The potentials have no explicit long-range electrostatics. PET-MAD's energies favour large dipoles more than r²SCAN's do, so it probably exaggerates differences between layers. The slab's free faces can set its gap. The melt's height is fixed by an assumed volume for each oxide, which the added thickness mostly repeats.", "note": "This is one small glass. Its step scatters from glass to glass by 0.6 to 1.2 V, depending on the layer, so only the mean of many is a prediction. A state's shares are as the DFT code divides it among the atoms, and another division would give other shares.", "zero_of_the_shifts": "The blank only adds HfO₂ to HfO₂, which should shift nothing, yet its vacuum step lies 0.26 ± 0.05 V from that of the stack with no layer, for an unknown cause. So the zero of these shifts is unsure by about that much, and those from the blank were mostly more negative than the measured ones.", "threshold_shift_of_all_cells_V": {"mean": -0.974, "standard_error": 0.083, "cells": 128, "mean_from_the_stack_with_no_layer": -0.709}, "r2SCAN": {"vacuum_step_hafnia_less_silica_eV": 0.047, "slab_gap_eV": 2.926, "highest_filled_state_shares": {"Si": 0.0, "O": 0.95, "Hf": 0.05, "Sr": 0.0, "Nb": 0.0}, "lowest_empty_state_shares": {"Si": 0.01, "O": 0.33, "Hf": 0.05, "Sr": 0.01, "Nb": 0.6}, "threshold_shift_V": -1.207, "largest_force_left_eV_per_angstrom": 0.225, "dopants": {"Nb": {"effective_coordination_number": 5.17, "oxygen_bond_angstrom": 1.951, "share_of_its_oxygens_on_Si": 0.3, "share_of_its_oxygens_on_Hf": 0.6}, "Sr": {"effective_coordination_number": 5.65, "oxygen_bond_angstrom": 2.574, "share_of_its_oxygens_on_Si": 0.68, "share_of_its_oxygens_on_Hf": 0.39}}, "Si_O_Si_bridges": 41, "oxygens_on_one_Si": 15, "O_O_bonds": 0}, "structure_from_the_learned_potentials": {"cell_angstrom": [10.5, 10.5, 29.0], "elements": "Si Si O O Si O Si O Si Si O O O O O O Si O O Si O O Si O O O O O Si O O O O Si O O Si Si O O Si O Si Si O O Si Si O O O O O O Si O O O O O O O Si O O Si O Si Si O O Si O O O O O O Hf O Hf O O O Hf O O O O O O O Hf O O Hf O O O Hf O Hf Hf Hf Hf O Hf O Hf Hf O Hf O O O O O Hf O O Hf Hf O O Hf Hf O O O O O O O O O Hf Hf O O O Hf O Hf Hf Sr O O O O O Sr O Sr O Nb Sr Sr Nb O O Sr O O", "tags": "0101000011100001110111100100111111100110000111000101011000111001111011102221111221112111112212221111212212212112212121122121211112111222112111121111111111111111111", "positions_angstrom": [[4.026, 0.804, 6.009], [8.528, 4.512, 13.348], [7.85, 9.579, 5.163], [7.765, 3.158, 13.638], [6.425, 9.243, 5.921], [7.815, 1.216, 8.377], [9.622, 6.257, 5.838], [5.628, 2.714, 8.657], [3.393, 0.512, 12.699], [2.578, 2.66, 10.728], [1.175, 3.13, 11.304], [0.784, 2.546, 5.318], [5.471, 4.987, 5.37], [0.204, 5.222, 5.138], [9.85, 6.064, 7.457], [5.602, 5.201, 9.616], [7.175, 2.382, 9.411], [1.837, 9.503, 8.954], [6.724, 6.075, 7.43], [7.068, 5.454, 8.92], [10.39, 4.575, 9.648], [3.499, 3.835, 10.075], [10.138, 3.576, 10.934], [9.876, 7.841, 5.492], [8.093, 5.905, 5.329], [2.15, 0.132, 13.55], [2.8, 4.302, 5.258], [1.184, 4.244, 7.331], [7.745, 7.334, 13.312], [4.721, 2.64, 14.743], [1.405, 6.629, 8.782], [3.428, 1.932, 11.868], [9.703, 4.484, 12.227], [4.691, 4.001, 8.964], [7.745, 3.959, 9.044], [3.598, 0.368, 7.543], [8.024, 10.09, 8.287], [1.248, 8.067, 9.592], [7.903, 6.618, 9.715], [4.524, 2.376, 5.853], [1.084, 0.961, 5.622], [5.212, 10.276, 5.537], [9.383, 9.387, 5.733], [8.594, 7.945, 10.339], [9.114, 2.38, 10.688], [4.864, 0.398, 13.46], [1.238, 4.073, 5.719], [2.177, 0.593, 8.332], [4.113, 4.438, 7.51], [6.695, 0.862, 15.356], [6.049, 7.687, 5.522], [1.959, 7.917, 11.052], [2.629, 0.649, 5.141], [7.911, 9.341, 9.726], [5.132, 1.098, 14.919], [6.734, 9.429, 7.523], [9.28, 9.691, 7.338], [1.032, 0.646, 7.209], [6.614, 1.527, 10.665], [2.283, 1.657, 9.468], [10.146, 8.142, 9.962], [10.432, 10.447, 5.04], [4.257, 4.004, 5.953], [4.704, 7.688, 10.926], [9.027, 4.98, 14.846], [3.449, 8.272, 11.702], [9.003, 7.473, 14.338], [0.467, 5.274, 8.351], [2.0, 5.13, 15.541], [8.298, 8.098, 11.922], [3.58, 9.918, 11.465], [6.55, 6.152, 5.836], [5.587, 10.004, 23.148], [8.053, 8.585, 21.805], [3.038, 10.128, 23.261], [9.559, 1.588, 16.99], [7.27, 1.63, 18.7], [0.17, 1.272, 21.162], [0.842, 3.107, 17.54], [0.061, 10.155, 23.304], [9.889, 1.581, 22.951], [4.395, 0.161, 16.084], [0.367, 8.451, 21.295], [9.9, 7.091, 19.009], [9.656, 4.918, 22.818], [3.509, 3.159, 19.951], [5.322, 8.81, 20.917], [4.546, 6.712, 18.971], [9.558, 10.355, 14.453], [4.965, 4.316, 18.404], [3.149, 6.785, 23.189], [8.077, 4.733, 21.634], [5.215, 2.4, 19.242], [0.653, 3.244, 23.098], [8.522, 6.61, 23.279], [6.809, 10.189, 21.578], [10.309, 8.233, 16.585], [8.071, 9.781, 17.033], [5.495, 5.22, 21.202], [3.183, 5.08, 19.116], [5.617, 1.529, 21.342], [4.16, 8.662, 19.16], [4.292, 8.467, 22.7], [1.982, 3.24, 21.572], [6.268, 0.271, 17.355], [2.805, 8.494, 21.285], [1.694, 10.191, 21.655], [1.016, 6.396, 15.312], [4.344, 1.281, 22.952], [9.522, 5.013, 19.309], [5.862, 5.238, 16.238], [9.714, 8.26, 22.856], [0.462, 6.67, 23.16], [4.554, 0.458, 18.788], [2.883, 5.032, 21.344], [7.647, 4.616, 18.672], [5.87, 1.971, 23.96], [4.371, 3.851, 16.301], [1.218, 10.382, 16.336], [8.74, 3.19, 23.66], [7.018, 6.559, 21.762], [6.31, 5.923, 18.133], [8.128, 1.1, 22.23], [2.862, 2.488, 17.211], [4.412, 5.168, 22.854], [8.341, 8.417, 18.633], [0.201, 5.118, 21.145], [2.917, 8.639, 17.458], [2.79, 5.212, 17.058], [3.568, 3.245, 23.023], [2.182, 9.81, 19.441], [2.022, 6.858, 19.505], [3.381, 5.066, 14.683], [5.641, 6.997, 23.136], [2.822, 1.376, 21.431], [1.776, 6.695, 21.591], [9.302, 1.102, 19.15], [9.648, 3.03, 19.253], [6.1, 4.524, 23.64], [5.518, 2.306, 17.198], [1.055, 8.308, 18.431], [10.064, 9.71, 18.674], [2.63, 0.509, 17.664], [6.93, 3.038, 22.72], [5.324, 10.012, 9.853], [5.788, 8.791, 17.876], [7.285, 7.036, 19.748], [7.526, 5.741, 12.863], [6.315, 7.774, 13.82], [7.809, 10.036, 19.768], [4.542, 8.162, 15.446], [1.17, 3.754, 15.622], [4.939, 5.808, 12.73], [1.03, 1.386, 18.548], [9.53, 6.45, 16.012], [0.963, 8.61, 13.883], [7.758, 3.227, 16.287], [9.831, 10.308, 16.216], [1.296, 4.269, 19.097], [7.965, 6.916, 17.055], [7.977, 1.085, 12.623], [9.95, 4.974, 17.271], [3.329, 7.807, 13.243]]}, "structure_after_r2SCAN": {"cell_angstrom": [10.5, 10.5, 29.0], "elements": "Si Si O O Si O Si O Si Si O O O O O O Si O O Si O O Si O O O O O Si O O O O Si O O Si Si O O Si O Si Si O O Si Si O O O O O O Si O O O O O O O Si O O Si O Si Si O O Si O O O O O O Hf O Hf O O O Hf O O O O O O O Hf O O Hf O O O Hf O Hf Hf Hf Hf O Hf O Hf Hf O Hf O O O O O Hf O O Hf Hf O O Hf Hf O O O O O O O O O Hf Hf O O O Hf O Hf Hf Sr O O O O O Sr O Sr O Nb Sr Sr Nb O O Sr O O", "tags": "0101000011100001110111100100111111100110000111000101011000111001111011102221111221112111112212221111212212212112212121122121211112111222112111121111111111111111111", "positions_angstrom": [[4.026, 0.804, 6.009], [8.546, 4.671, 13.321], [7.85, 9.579, 5.163], [7.8, 3.326, 13.658], [6.425, 9.243, 5.921], [7.815, 1.216, 8.377], [9.622, 6.257, 5.838], [5.628, 2.714, 8.657], [3.355, 0.589, 12.611], [2.504, 2.707, 10.684], [1.026, 3.045, 11.188], [0.784, 2.546, 5.318], [5.471, 4.987, 5.37], [0.204, 5.222, 5.138], [9.85, 6.064, 7.457], [5.575, 5.205, 9.634], [7.36, 2.42, 9.511], [1.843, 9.5, 8.889], [6.724, 6.075, 7.43], [7.031, 5.477, 8.916], [10.343, 4.638, 9.635], [3.419, 3.874, 10.023], [10.036, 3.608, 10.845], [9.876, 7.841, 5.492], [8.093, 5.905, 5.329], [2.158, 0.132, 13.49], [2.8, 4.302, 5.258], [1.184, 4.244, 7.331], [7.803, 7.507, 13.192], [4.771, 2.895, 14.449], [1.447, 6.602, 8.747], [3.324, 2.05, 11.879], [9.643, 4.507, 12.13], [4.688, 3.977, 8.964], [7.736, 4.015, 8.986], [3.598, 0.368, 7.543], [8.024, 10.09, 8.287], [1.251, 8.067, 9.492], [7.865, 6.64, 9.712], [4.524, 2.376, 5.853], [1.084, 0.961, 5.622], [5.212, 10.276, 5.537], [9.383, 9.387, 5.733], [8.619, 7.964, 10.246], [8.958, 2.471, 10.463], [4.83, 0.513, 13.358], [1.238, 4.073, 5.719], [2.177, 0.593, 8.332], [4.113, 4.438, 7.51], [6.723, 0.997, 15.06], [6.049, 7.687, 5.522], [1.924, 7.992, 10.974], [2.629, 0.649, 5.141], [7.913, 9.362, 9.717], [5.164, 1.378, 14.73], [6.734, 9.429, 7.523], [9.28, 9.691, 7.338], [1.032, 0.646, 7.209], [6.629, 1.594, 10.71], [2.292, 1.652, 9.458], [10.144, 8.134, 9.77], [10.432, 10.447, 5.04], [4.257, 4.004, 5.953], [4.682, 7.874, 10.654], [9.165, 5.225, 14.732], [3.458, 8.407, 11.498], [9.034, 7.706, 14.229], [0.467, 5.274, 8.351], [2.075, 5.359, 15.298], [8.522, 8.14, 11.837], [3.53, 10.065, 11.321], [6.55, 6.152, 5.836], [5.805, 10.44, 22.835], [8.27, 9.021, 21.492], [3.255, 10.564, 22.948], [9.723, 1.87, 16.736], [7.512, 2.016, 18.373], [0.361, 1.693, 20.841], [1.095, 3.594, 17.456], [0.278, 10.591, 22.991], [10.106, 2.017, 22.638], [4.438, 0.539, 15.942], [0.58, 8.883, 20.978], [10.117, 7.47, 18.658], [9.873, 5.354, 22.505], [3.964, 3.605, 19.817], [5.584, 9.157, 20.626], [4.773, 7.086, 18.718], [9.749, 10.644, 14.188], [5.12, 4.691, 18.007], [3.366, 7.221, 22.876], [8.294, 5.169, 21.321], [5.504, 2.805, 18.924], [0.87, 3.68, 22.784], [8.739, 7.046, 22.966], [7.026, 10.625, 21.265], [10.5, 8.544, 16.275], [8.264, 10.082, 16.709], [5.716, 5.665, 20.887], [3.451, 5.437, 18.904], [5.834, 1.965, 21.029], [4.35, 9.029, 18.898], [4.51, 8.903, 22.386], [2.199, 3.676, 21.259], [6.484, 0.585, 17.122], [3.022, 8.93, 20.972], [1.911, 10.627, 21.342], [1.121, 6.639, 15.009], [4.561, 1.717, 22.639], [9.428, 5.5, 19.129], [5.95, 5.654, 15.879], [9.932, 8.696, 22.543], [0.679, 7.106, 22.847], [4.807, 0.836, 18.549], [3.1, 5.468, 21.031], [7.647, 4.913, 18.356], [6.087, 2.407, 23.647], [4.524, 4.172, 16.004], [1.414, 10.658, 16.244], [8.957, 3.626, 23.347], [7.236, 6.995, 21.448], [6.428, 6.332, 17.757], [8.345, 1.536, 21.917], [3.102, 2.879, 17.062], [4.629, 5.604, 22.54], [8.542, 8.808, 18.346], [0.308, 5.662, 20.803], [3.157, 8.943, 17.213], [2.79, 5.453, 16.847], [3.786, 3.681, 22.709], [2.375, 10.224, 19.147], [2.247, 7.254, 19.196], [3.448, 5.276, 14.441], [5.858, 7.433, 22.822], [3.04, 1.812, 21.117], [1.993, 7.131, 21.278], [9.565, 1.528, 18.884], [9.806, 3.518, 18.953], [6.318, 4.96, 23.326], [5.752, 2.651, 16.846], [1.265, 8.703, 18.117], [10.237, 10.08, 18.389], [2.833, 0.917, 17.448], [7.147, 3.474, 22.407], [5.324, 10.301, 9.734], [6.017, 9.114, 17.643], [7.635, 7.276, 19.44], [7.559, 5.902, 12.819], [6.377, 8.071, 13.534], [7.95, 10.427, 19.425], [4.536, 8.648, 15.085], [1.245, 3.991, 15.422], [4.993, 5.999, 12.548], [1.163, 1.798, 18.292], [9.717, 6.752, 15.848], [0.878, 8.657, 13.444], [8.017, 3.551, 16.247], [10.044, 10.628, 15.959], [1.713, 4.406, 19.178], [8.13, 7.24, 16.818], [7.842, 1.139, 12.782], [10.166, 5.32, 17.158], [3.401, 7.931, 13.031]]}, "run_times": ["melt and quench of 2 cells with the learned potential PET-MAD, 64 runs (163 atoms): 3,030 to 8,620 s each on 4 vCPUs (AMD EPYC, Intel Xeon).", "r²SCAN relaxation, 128 runs (163 atoms): 146 to 1,236 s each on 16 vCPUs (AMD EPYC, Intel Xeon).", "HSE06 single point, 4 runs (163 atoms): 432 to 804 s each on 16 vCPUs (AMD EPYC)."]}